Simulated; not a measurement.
{"material": "amorphous SiO₂/largely crystalline HfO₂ with an oxide layer of 75% Sm and 25% Ga", "family": "dipole layers between amorphous silica and largely crystalline hafnia", "design": {"dopant": "Sm", "codopant": "Ga", "share": 25}, "added_cations_1e14_per_cm2": {"Ga": 1.81, "Sm": 5.44}, "method": "Learned potentials made this structure. NEP89 quenched the two films, and PET-MAD relaxed them, and then, with every mass set to 25 u, melted the middle of the stack at 5000 K, held it at 3200 K for 4.5 ps, cooled it to 1400 K in 9 ps and then to 100 K, and relaxed it. r²SCAN in our DFT code at 500 eV (PAW, Γ point, dipole correction) then relaxed it for up to 12 steps, towards 0.12 eV/Å. Atoms tagged 0 stayed where the potentials put them, and those tagged 2 moved as one body. The undoped stacks' and crystalline oxides' values were calculated beforehand in our DFT code, with the same PAW files. A threshold shift is the vacuum step of a blank, which is the same stack with a layer of HfO₂, less this stack's. The learned potential is poor for open 4f shells, so it melted Y in place of Sm, and only the DFT relaxation tells the two apart. There Sm is trivalent, with its 4f electrons held in the core, so their levels are left out of the gap.", "check_against_measurements": "This method missed its check: for six elements, differences between mean shifts were 0.32 V off, where 0.25 was allowed and predicting no change gives 0.44. That supports a large change's direction, and not its size. The other quantities are unchecked. No measured shift was compared for Ga. No measured shift was compared for Sm.", "limits": "There is no silicon channel, gate metal or fixed charge, and the layer was put at the interface by hand. The potentials have no explicit long-range electrostatics. PET-MAD's energies favour large dipoles more than r²SCAN's do, so it probably exaggerates differences between layers. The slab's free faces can set its gap. The melt's height is fixed by an assumed volume for each oxide, which the added thickness mostly repeats.", "note": "This is one small glass. Its step scatters from glass to glass by 0.6 to 1.2 V, depending on the layer, so only the mean of many is a prediction. A state's shares are as our DFT code divides it among the atoms, and another division would give other shares.", "caution": "Some of these results are doubtful; see the notes after them.", "zero_of_the_shifts": "The blank only adds HfO₂ to HfO₂, which should shift nothing, yet its vacuum step lies 0.26 ± 0.05 V from that of the stack with no layer, for an unknown cause. So the zero of these shifts is unsure by about that much, and those from the blank were mostly more negative than the measured ones.", "threshold_shift_of_all_cells_V": {"mean": -0.354, "standard_error": 0.072, "cells": 126, "mean_from_the_stack_with_no_layer": -0.102}, "r2SCAN": {"vacuum_step_hafnia_less_silica_eV": -0.05, "slab_gap_eV": 3.793, "highest_filled_state_shares": {"O": 0.95, "Si": 0.0, "Hf": 0.05, "Sm": 0.0, "Ga": 0.0}, "lowest_empty_state_shares": {"O": 0.6, "Si": 0.14, "Hf": 0.02, "Sm": 0.04, "Ga": 0.19}, "threshold_shift_V": -1.52, "largest_force_left_eV_per_angstrom": 1.326, "dopants": {"Ga": {"effective_coordination_number": 3.94, "oxygen_bond_angstrom": 1.864, "share_of_its_oxygens_on_Si": 0.38, "share_of_its_oxygens_on_Hf": 0.62}, "Sm": {"effective_coordination_number": 5.31, "oxygen_bond_angstrom": 2.311, "share_of_its_oxygens_on_Si": 0.54, "share_of_its_oxygens_on_Hf": 0.46}}, "Si_O_Si_bridges": 41, "oxygens_on_one_Si": 14, "O_O_bonds": 0}, "structure_from_the_learned_potentials": {"cell_angstrom": [10.5, 10.5, 29.0], "elements": "O Si Si O O Si Si O O Si O O O O O O Si Si O O O O O Si O O O O O Si O O Si Si Si O O O O O Si O Si O O Si O Si O O O O O O Si Si Si O Si O Si O O O O O Si Si Si O O O O O O O Hf O O Hf Hf O Hf O Hf O O Hf O O O Hf O O Hf O Hf O O Hf O O O O Hf O O O Hf Hf O O O Hf O Hf O Hf O O O Hf O Hf O Hf O O O Hf O O Hf O O Hf O Hf O O O Hf O O O O Sm O O O Ga Sm Ga O O O Sm Sm Sm O O Sm O O", "tags": "01110110100100100000110011110000010110001101001101000110001101001101100012212112121121211212222111121122221221122221211121122112121112212211212211111111111111111111", "positions_angstrom": [[3.617, 1.126, 7.345], [10.384, 2.886, 10.907], [7.386, 0.028, 11.65], [7.715, 0.478, 10.086], [2.63, 7.328, 5.518], [6.731, 4.97, 10.841], [2.538, 1.335, 11.416], [6.095, 4.151, 5.756], [3.959, 3.653, 14.517], [1.507, 3.139, 6.141], [9.418, 0.23, 5.972], [2.444, 10.202, 11.707], [2.141, 4.634, 5.902], [0.182, 6.115, 5.964], [6.088, 3.559, 10.266], [10.441, 2.784, 5.809], [6.279, 2.517, 5.946], [1.749, 6.162, 6.294], [7.219, 9.412, 6.824], [8.988, 1.961, 7.895], [5.404, 6.562, 15.773], [0.072, 4.153, 9.896], [2.459, 2.173, 5.245], [8.832, 9.543, 6.925], [3.511, 1.777, 12.635], [7.264, 4.964, 15.296], [10.455, 6.444, 11.105], [4.923, 7.645, 13.45], [9.32, 8.074, 6.529], [2.61, 7.685, 8.614], [4.846, 8.746, 6.285], [6.202, 2.205, 7.545], [6.778, 5.261, 6.746], [0.57, 6.98, 12.572], [9.443, 6.507, 6.9], [10.065, 1.529, 10.095], [5.963, 0.637, 12.008], [1.699, 2.822, 7.736], [9.465, 6.393, 8.532], [7.808, 2.2, 5.494], [2.638, 8.637, 11.26], [5.888, 6.384, 10.605], [3.26, 8.761, 6.062], [1.881, 8.34, 9.877], [5.09, 1.649, 5.229], [9.194, 1.832, 6.27], [2.924, 1.627, 9.874], [4.21, 7.297, 14.92], [9.324, 9.931, 8.424], [8.247, 5.167, 10.375], [3.969, 6.852, 8.928], [2.619, 8.9, 7.54], [6.53, 4.688, 8.246], [2.125, 7.536, 12.31], [3.273, 2.225, 14.222], [3.077, 2.262, 8.372], [6.088, 8.315, 7.191], [6.265, 6.781, 6.701], [9.745, 5.587, 9.936], [9.46, 3.298, 12.164], [3.602, 1.123, 5.714], [3.848, 0.924, 15.038], [8.343, 5.433, 6.401], [1.749, 6.509, 7.902], [7.2, 8.848, 12.04], [6.819, 5.245, 12.463], [5.746, 3.326, 8.623], [8.973, 0.854, 9.13], [5.076, 7.547, 9.872], [5.972, 8.356, 8.824], [3.092, 10.142, 5.212], [4.138, 3.494, 8.472], [4.212, 8.972, 19.65], [0.429, 7.817, 21.765], [0.478, 9.569, 23.72], [6.521, 0.863, 18.445], [1.843, 9.567, 22.245], [6.41, 4.364, 17.681], [4.128, 0.268, 17.784], [7.092, 2.56, 22.263], [5.674, 7.597, 19.61], [5.681, 0.815, 21.775], [5.155, 0.209, 19.737], [1.07, 0.385, 17.557], [9.684, 4.311, 23.355], [8.9, 5.589, 17.071], [8.536, 9.564, 23.785], [2.888, 4.356, 19.017], [6.522, 9.93, 14.751], [8.204, 4.31, 21.977], [9.419, 0.535, 19.06], [7.092, 6.061, 22.263], [3.279, 9.565, 23.779], [8.538, 6.064, 23.785], [1.843, 2.566, 22.242], [6.662, 9.459, 20.18], [5.903, 4.309, 19.636], [1.066, 4.688, 17.703], [4.266, 8.492, 10.951], [7.095, 9.562, 22.259], [1.591, 9.689, 20.126], [4.42, 5.777, 19.369], [5.722, 2.56, 23.736], [5.677, 4.31, 21.777], [1.842, 6.067, 22.245], [2.958, 7.817, 21.961], [6.26, 2.714, 15.768], [8.207, 7.812, 21.972], [9.682, 7.813, 23.355], [5.207, 4.443, 15.956], [6.969, 6.021, 20.162], [5.678, 7.806, 21.776], [8.537, 2.56, 23.788], [9.684, 0.814, 23.354], [5.723, 6.059, 23.736], [1.357, 7.77, 19.454], [0.427, 4.316, 21.764], [2.751, 9.876, 16.808], [4.314, 3.063, 19.507], [8.975, 3.348, 18.434], [0.479, 2.566, 23.721], [9.594, 10.379, 16.937], [7.063, 2.684, 20.212], [4.425, 4.314, 23.357], [5.722, 9.563, 23.726], [9.975, 5.185, 18.678], [1.806, 5.912, 20.035], [2.961, 0.815, 21.959], [10.212, 0.092, 15.084], [4.426, 7.813, 23.357], [10.106, 7.161, 18.96], [8.709, 8.679, 16.365], [0.795, 0.912, 19.594], [2.956, 4.319, 21.961], [0.478, 6.064, 23.721], [8.073, 3.509, 16.521], [0.432, 0.82, 21.763], [4.427, 0.813, 23.356], [8.32, 1.369, 16.714], [1.664, 2.651, 19.93], [8.209, 0.813, 21.968], [7.509, 6.936, 16.343], [3.28, 2.566, 23.772], [3.28, 6.067, 23.776], [3.764, 8.805, 15.38], [1.191, 2.22, 11.745], [1.794, 4.66, 15.493], [1.706, 2.522, 14.556], [10.237, 8.238, 13.02], [7.84, 7.142, 14.196], [8.044, 1.756, 18.986], [8.664, 9.22, 14.044], [6.59, 7.175, 12.814], [8.632, 0.478, 12.628], [0.435, 5.729, 13.629], [6.532, 7.699, 17.85], [4.897, 10.005, 13.424], [8.78, 4.981, 13.628], [10.215, 1.805, 13.751], [2.079, 8.274, 17.684], [3.513, 4.304, 17.072], [5.941, 0.711, 16.367], [2.998, 6.279, 14.938], [9.49, 3.43, 15.033]]}, "structure_after_r2SCAN": {"cell_angstrom": [10.5, 10.5, 29.0], "elements": "O Si Si O O Si Si O O Si O O O O O O Si Si O O O O O Si O O O O O Si O O Si Si Si O O O O O Si O Si O O Si O Si O O O O O O Si Si Si O Si O Si O O O O O Si Si Si O O O O O O O Hf O O Hf Hf O Hf O Hf O O Hf O O O Hf O O Hf O Hf O O Hf O O O O Hf O O O Hf Hf O O O Hf O Hf O Hf O O O Hf O Hf O Hf O O O Hf O O Hf O O Hf O Hf O O O Hf O O O O Sm O O O Ga Sm Ga O O O Sm Sm Sm O O Sm O O", "tags": "01110110100100100000110011110000010110001101001101000110001101001101100012212112121121211212222111121122221221122221211121122112121112212211212211111111111111111111", "positions_angstrom": [[3.617, 1.126, 7.345], [10.398, 2.795, 10.85], [7.438, -0.016, 11.634], [7.726, 0.476, 10.07], [2.63, 7.328, 5.518], [6.742, 4.961, 10.864], [2.611, 1.376, 11.382], [6.095, 4.151, 5.756], [4.187, 3.668, 14.495], [1.507, 3.139, 6.141], [9.418, 0.23, 5.972], [2.507, 10.243, 11.721], [2.141, 4.634, 5.902], [0.182, 6.115, 5.964], [6.144, 3.541, 10.247], [10.441, 2.784, 5.809], [6.279, 2.517, 5.946], [1.749, 6.162, 6.294], [7.219, 9.412, 6.824], [8.988, 1.961, 7.895], [5.566, 6.334, 15.836], [-0.039, 4.015, 9.768], [2.459, 2.173, 5.245], [8.832, 9.543, 6.925], [3.639, 1.919, 12.481], [7.432, 4.778, 15.354], [10.763, 6.257, 10.929], [4.924, 7.529, 13.595], [9.32, 8.074, 6.529], [2.61, 7.685, 8.614], [4.846, 8.746, 6.285], [6.202, 2.205, 7.545], [6.778, 5.261, 6.746], [0.652, 6.886, 12.433], [9.443, 6.507, 6.9], [10.144, 1.414, 10.063], [6.088, 0.705, 12.034], [1.699, 2.822, 7.736], [9.465, 6.393, 8.532], [7.808, 2.2, 5.494], [2.671, 8.67, 11.267], [5.89, 6.333, 10.539], [3.26, 8.761, 6.062], [1.927, 8.381, 9.879], [5.09, 1.649, 5.229], [9.194, 1.832, 6.27], [2.964, 1.578, 9.83], [4.343, 7.163, 15.121], [9.324, 9.931, 8.424], [8.297, 5.242, 10.493], [3.969, 6.852, 8.928], [2.619, 8.9, 7.54], [6.53, 4.688, 8.246], [2.167, 7.588, 12.329], [3.519, 2.251, 14.109], [3.077, 2.262, 8.372], [6.088, 8.315, 7.191], [6.265, 6.781, 6.701], [9.784, 5.519, 9.891], [9.473, 3.165, 12.102], [3.602, 1.123, 5.714], [4.201, 0.97, 14.795], [8.343, 5.433, 6.401], [1.749, 6.509, 7.902], [7.107, 8.818, 12.039], [6.753, 5.206, 12.478], [5.746, 3.326, 8.623], [8.984, 0.84, 9.126], [5.092, 7.53, 9.874], [5.972, 8.356, 8.824], [3.092, 10.142, 5.212], [4.138, 3.494, 8.472], [4.648, 8.574, 19.436], [0.83, 7.272, 21.849], [0.879, 9.023, 23.804], [7.034, 0.287, 18.379], [2.245, 9.021, 22.329], [6.631, 3.944, 17.713], [4.443, 0.127, 18.065], [7.494, 2.015, 22.347], [6.04, 7.072, 19.706], [6.083, 0.27, 21.859], [5.696, -0.217, 19.758], [1.462, -0.407, 17.682], [10.086, 3.766, 23.439], [9.171, 5.331, 17.01], [8.938, 9.019, 23.869], [3.164, 3.965, 19.076], [6.628, 9.702, 14.696], [8.605, 3.764, 22.06], [9.845, 0.291, 18.981], [7.494, 5.516, 22.347], [3.681, 9.02, 23.863], [8.94, 5.519, 23.869], [2.245, 2.021, 22.326], [7.062, 8.923, 20.269], [6.224, 3.816, 19.696], [1.208, 4.302, 17.912], [4.302, 8.476, 10.976], [7.497, 9.017, 22.342], [2.007, 9.136, 20.173], [4.79, 5.34, 19.507], [6.124, 2.015, 23.819], [6.078, 3.764, 21.861], [2.244, 5.522, 22.328], [3.36, 7.272, 22.045], [6.523, 2.497, 15.665], [8.608, 7.267, 22.055], [10.084, 7.268, 23.439], [5.429, 4.234, 16.01], [7.389, 5.485, 20.206], [6.08, 7.26, 21.86], [8.938, 2.014, 23.872], [10.086, 0.268, 23.438], [6.125, 5.513, 23.82], [1.406, 7.171, 19.751], [0.828, 3.77, 21.847], [3.236, 9.028, 17.661], [4.599, 2.688, 19.51], [9.063, 3.021, 18.44], [0.881, 2.021, 23.804], [9.987, 10.088, 16.866], [7.304, 2.068, 20.258], [4.827, 3.769, 23.441], [6.123, 9.017, 23.81], [10.006, 4.811, 18.684], [2.148, 5.403, 20.222], [3.362, 0.269, 22.043], [10.544, -0.191, 15.01], [4.827, 7.268, 23.441], [10.143, 6.689, 19.244], [8.994, 8.431, 16.37], [1.162, 0.396, 19.702], [3.358, 3.773, 22.045], [0.88, 5.519, 23.805], [8.279, 3.208, 16.467], [0.833, 0.275, 21.847], [4.828, 0.268, 23.439], [8.709, 1.124, 16.566], [2.029, 2.1, 19.996], [8.611, 0.267, 22.052], [7.762, 6.711, 16.342], [3.682, 2.02, 23.856], [3.681, 5.522, 23.86], [4.077, 8.63, 15.887], [1.255, 2.238, 11.67], [1.89, 4.535, 15.639], [1.952, 2.451, 14.5], [10.128, 8.069, 12.642], [7.887, 6.999, 14.205], [8.376, 1.37, 18.96], [8.788, 9.092, 14.019], [6.578, 7.113, 12.91], [8.734, 0.36, 12.56], [0.541, 5.691, 13.526], [6.846, 7.24, 17.937], [4.954, 9.907, 13.317], [8.884, 4.888, 13.554], [10.411, 1.663, 13.761], [2.443, 7.274, 18.083], [3.721, 4.06, 17.12], [6.036, 0.453, 16.372], [3.029, 6.293, 15.121], [9.74, 3.369, 15.021]]}, "notes_on_the_results": {"known_limit": "Where our DFT code holds a lanthanide's 4f shell in the core, it uses pslibrary's PAW files with an added f projector. That projector was set by agreement with VASP, so a repeat in VASP isn't wholly independent. "}, "run_times": ["melt and quench of 2 cells with the learned potential PET-MAD, 64 runs (164 atoms): 3,313 to 5,301 s each on 4 vCPUs (AMD EPYC, Intel Xeon).", "r²SCAN relaxation in our DFT code, 128 runs (164 atoms): 157 to 1,051 s each on 16 vCPUs (AMD EPYC, Intel Xeon).", "HSE06 single point in our DFT code, 4 runs (164 atoms): 526 to 1,251 s each on 16 vCPUs (AMD EPYC, Intel Xeon)."]}